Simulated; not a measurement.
{"formula": "PrCu3Ru4O12", "space_group": "Im-3", "property": "surface energy and work function", "of": {"face": "(1 0 0)", "terminations": ["PrCu3O4, with 2 O at 1.28 Å beneath it as cut", "2 O, with 2 O at 0.16 Å and 4 Ru at 0.58 Å beneath it as cut"]}, "method": {"name": "r²SCAN on a slab", "program": "our DFT code", "known_error": "In our r²SCAN tests on four faces of Fe and Ni, work functions were 0.25 to 1.0 eV too low, and Fe's mean surface energy matched measurement; other magnets' are untested."}, "notes": ["The slab was started in the crystal's magnetic order, and no other was tried at the face.", "The surface stress is rough: in our test on one face of a metal, it went from 0.8 to 1.9 N/m with the mesh and the thickness.", "The moments are sizes, for each element's outermost atoms, however deep those lie. Each is within a sphere whose radius is about 0.4 of its atom's shortest bond, so a change in that bond at the face changes the value by that alone.", "The cut breaks 7.2 Cu–O (1.93 Å), 7.2 Pr–O (2.63 Å) and 7.2 Ru–O (2.00 Å) bonds per nm², for the two new faces together.", "The slab's two sides differ, so its energy and stress are their means, and any pair of numbers is in the order of the terminations.", "The slab is bare and stoichiometric. A learned potential (PET-OMat) chose its cut and starting positions, from which r²SCAN relaxed it, with its middle held. A reconstruction may have been missed, and no other thickness was tried.", "The remaining notes are on the crystal's structure and ground state.", "Pr is calculated as trivalent, with its 4f electrons held in the core, so their moment and levels are left out. Its PAW file is pslibrary's, regenerated with an added f projector that was set by agreement with VASP.", "r²SCAN binds monovalent Cu in oxides too weakly against divalent Cu and the metal, by about 0.1 eV for each Cu atom in our test against measurement. So it makes Cu₂O unstable against CuO and Cu, though the real one is stable.", "Without a U, r²SCAN can turn an insulating oxide or halide with moments into a metal.", "r²SCAN can give a metal moments that are too large, or that the real one lacks, and can choose the wrong order."], "caution": "The crystal's structure or ground state is in some doubt; see the notes after the results.", "structure": {"cell": {"a": 7.463}, "sites": [["Pr", "2a", 0, 0, 0], ["Cu", "6b", 0, 0.5, 0.5], ["Ru", "8c", 0.25, 0.25, 0.25], ["O", "24g", 0, 0.1717, 0.3071]], "relaxed_in": "r²SCAN", "starting_structure": "a calculated one from the Materials Project", "slab": {"atoms": 60, "thickness_A": 11.2, "surface_cell": {"a": 7.46, "b": 7.46, "gamma": 90.0}}}, "values": {"mean_surface_energy_J_per_m2": 1.47, "work_function_eV": [3.62, 4.8], "mean_tensile_surface_stress_averaged_over_directions_N_per_m": 0.6, "outer_atoms_move_out_from_slab_middle_A": [{"Pr": -0.01, "Cu": {"least": -0.5, "greatest": 0.02}, "O": -0.01}, {"O": -0.01}], "moment_within_spheres_of_topmost_atoms_μB": [{"Cu": {"least": 0.06, "greatest": 0.54}, "Ru": 0.83}, {"Cu": 0.39, "Ru": {"least": 0.3, "greatest": 0.93}}], "their_moment_within_spheres_in_the_crystal_μB": [{"Cu": 0.42, "Ru": 0.83}, {"Cu": 0.42, "Ru": 0.83}]}, "ground_state": {"method": "r²SCAN", "program": "our DFT code", "energy_above_hull_meV_per_atom": 11, "magnetic_order_without_4f_moments": "ferrimagnetic"}, "notes_on_the_results": {"notes": ["Relaxing forms new Cu–O bonds of 1.99 Å in place of severed ones.", "Another cut of this face gives 1.59 J/m², as the mean of its two sides.", "The remaining notes are on the crystal's structure and ground state.", "The ground state leaves out spin–orbit coupling, which is strong on Ru, and can change or remove the moments, and with them the order and any gap."]}, "run_times": {"this_property": ["The learned potential PET-OMat, first guess at the structure, which DFT may not use (20 atoms): 5 s on 4 vCPUs (AMD EPYC).", "The learned potential PET-OMat, screening and relaxations of candidate slabs, 4 runs: from 52 s (at most 96 atoms, 1 face) to 3.6 min (at most 137 atoms, 5 faces) on 16 vCPUs (AMD EPYC), summing to 6.8 min.", "Our DFT code, r²SCAN relaxation in a fixed cell, 5 runs (spin-polarised, cell with vacuum): from 2.0 min (40 atoms, 36 k-points, 6 steps) to 21 min (80 atoms, 24 k-points, 7 steps) on 16 vCPUs, summing to 45 min.", "Our DFT code, r²SCAN single point, 8 runs (spin-polarised): from 2.9 min (40 atoms, 81 k-points, cell with vacuum) to 22 min (80 atoms, 54 k-points, cell with vacuum) on 16 vCPUs (Intel Xeon), summing to 59 min.", "Together these used 30 vCPU-hours.", "These runs were for 5 cuts of its faces together."]}}